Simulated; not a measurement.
{"formula": "Cs2SnS4", "space_group": "C2/m", "property": "refractive index and optical absorption", "method": {"name": "r²SCAN+rVV10 by independent particles, moved to HSE06's gap, without excitons, local fields, phonons or spin–orbit coupling", "program": "dft", "known_error": "In our tests on 54 crystals with direct gaps over 1.2 eV, it missed the refractive index measured below the gap by 3% on average, while Abbe numbers were about a quarter too high, and absorption near the edge was often only half the measured."}, "notes": ["Local fields, which are strong in a molecule or a molecular ion, would lower the index most along its bonds, and can halve the birefringence.", "The onsets share the error of HSE06's gap. In our tests on 150 semiconductors to which it gave 1 to 4 eV, HSE06 missed the measured gap by 0.3 eV on average, and was up to about 1 eV too narrow in ionic ones.", "Coordinates of k are in the reciprocal axes of the conventional cell.", "The remaining notes are on the crystal's structure and ground state.", "The gap in r²SCAN+rVV10 is typically 20 to 30% too narrow, by our tests."], "caution": "The crystal's structure or ground state is in some doubt; see the notes after the results.", "structure": {"cell": {"a": 15.106, "b": 7.445, "c": 9.957, "beta": 122.65}, "sites": [["Cs", "4i", 0.0833, 0, 0.3486], ["Cs", "4i", 0.3375, 0, 0.2071], ["Sn", "4i", 0.339, 0, 0.7888], ["S", "4i", 0.1753, 0, 0.7605], ["S", "4i", 0.3744, 0, 0.5889], ["S", "8j", 0.0764, 0.243, 0.0248]], "relaxed_in": "r²SCAN+rVV10", "starting_structure": "a guess, made by putting other elements into another crystal's structure, and relaxing or resizing it with learned potentials"}, "values": {"refractive_index_at_long_wavelengths": 2.03, "electronic_permittivity": 4.11, "refractive_index_at_589_nm": 2.12, "refractive_index_at_589_nm_by_polarisation": {"along b": 2.01, "at 22° from c": 2.08, "at 11° from a": 2.25}, "birefringence_at_long_wavelengths": 0.212, "birefringence_at_589_nm": 0.232, "abbe_number": 15, "onset_of_direct_absorption_at_1_per_μm_eV": 3.19, "onset_above_band_gap_eV": 0.22, "onset_of_direct_absorption_at_10_per_μm_eV": 3.85, "direct_absorption_at_589_nm_per_μm": 0, "efficiency_of_an_ideal_solar_cell_0.5_μm_thick_by_direct_absorption_percent": 2.7}, "ground_state": {"method": "r²SCAN+rVV10", "program": "dft", "energy_above_hull_meV_per_atom": 18, "magnetic_order": "none"}, "notes_on_the_results": {"notes": ["Every transition is moved up by 0.68 eV, which makes the least direct gap 3.11 eV, as in HSE06. The band gap in HSE06 is 2.97 eV, and without phonons nothing is absorbed between the two.", "The transition across r²SCAN+rVV10's least direct gap, at a point near k = (0.41, 0, −0.07), is weak: its Kane energy 2|p|²/m is 0.19 eV, as a mean over polarisations. The first transition at that point whose mean Kane energy is 1 eV or more lies 1.92 eV higher.", "Some polarisation reaches 1 per μm at 3.12 eV, and at 3.78 eV all of them do, a spread of 0.65 eV. The first polarisation lies along b and the last along a, 90° apart.", "Up to 10 eV, the mean ε₂, smoothed by 0.1 eV, has peaks of 3.6 at 4.3 eV, 6.8 at 6.0 eV, 6.0 at 7.9 eV and 6.7 at 8.5 eV.", "Sunlight (AM1.5G) offers 2.0 mA/cm² above the band gap of 2.97 eV, of which a film 500 nm thick on a mirror, with no reflection at its front, absorbs 1.1 by direct transitions. With only the radiative loss of a perfect absorber with that gap, a film's efficiency would be 2.7%.", "The remaining notes are on the crystal's structure and ground state.", "Learned potentials relaxed some other structures of this formula and put them higher, and DFT didn't calculate them, so one may still be lower."]}, "run_times": {"this_property": ["HSE06 single point with band energies (14 atoms, 3×3×3 k-mesh, bands at 4 k-points): 26 s on 16 vCPUs (Intel Xeon).", "r²SCAN+rVV10 single point with independent-particle optics (14 atoms, 45 k-points, 137 bands, k·p interpolation between the k-points): 3.0 min on 4 vCPUs (Intel Xeon).", "r²SCAN+rVV10 single point with independent-particle optics (14 atoms, 45 k-points, 1 k-point for the optics, 28 empty bands): 54 s on 4 vCPUs (Intel Xeon).", "Together these used 23 vCPU-minutes."]}}